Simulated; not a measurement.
{"formula": "TbPO4", "space_group": "I4_1/amd", "property": "relaxed structure and ground state", "method": {"name": "vdW-DF-cx", "program": "VASP 6.6.1", "in_general": "The crystal is relaxed with density functional theory in VASP, a plane-wave PAW code, using vdW-DF-cx, a nonlocal van der Waals functional, with spin. DFT starts from a learned potential's guess (PET-MAD or PET-OMat) where that lies near the starting structure, and from the starting structure too where the guess goes far. A few collinear magnetic orders are tried wherever a moment survives, and the relaxation keeps the starting symmetry unless such an order lowers it. All this is at 0 K, for perfectly ordered crystals, without zero-point energy, spin–orbit coupling or a Hubbard U. VASP gives the energies, forces and stresses, and our own optimiser moves the atoms and the cell, with the stress corrected for the finite cutoff.", "caveats": ["Holding 4f in the core can leave false steps in formation energy against La and Lu, which keep it in the valence. We haven't measured them in vdW-DF-cx. A frozen 4f shell overstates the lanthanides' contraction. In our r²SCAN tests against measured cells, insulators' volumes were typically 2% too large with Pr or Nd and 1 to 2% too small with Dy to Tm, against 0.5% too large with Y, La or Lu.", "Our PAW files hold the 4f electrons of Tb in the core, as those of a trivalent ion, so its 4f moments and levels are left out unless a method treats that shell by name."]}, "notes": ["Tb is calculated as trivalent, with its 4f electrons held in the core, so their moment and levels are left out.", "Holding 4f in the core can leave false steps in formation energy against La and Lu, which keep it in the valence. We haven't measured them in vdW-DF-cx. A frozen 4f shell overstates the lanthanides' contraction. In our r²SCAN tests against measured cells, insulators' volumes were typically 2% too large with Pr or Nd and 1 to 2% too small with Dy to Tm, against 0.5% too large with Y, La or Lu."], "structure": {"origin_choice": 2, "cell": {"a": 6.919, "c": 6.047}, "sites": [["Tb", "4a", 0, 0.75, 0.125], ["P", "4b", 0, 0.25, 0.375], ["O", "16h", 0, 0.0746, 0.2152]], "relaxed_in": "vdW-DF-cx", "starting_structure": "a measured one from the Crystallography Open Database", "before_relaxation": {"space_group": "I4_1/amd", "origin_choice": 2, "cell": {"a": 6.931, "c": 6.061}, "sites": [["Tb", "4a", 0, 0.75, 0.125], ["P", "4b", 0, 0.25, 0.375], ["O", "16h", 0, 0.0764, 0.2175]]}}, "values": {"volume_Å3_per_atom": 12.06, "density_g_per_cm3": 5.83, "formation_energy_eV_per_atom": -3.144, "band_gap_eV": 6.07, "least_direct_gap_eV": 6.07, "magnetic_order_without_4f_moments": "none"}, "measured": ["Measured at an unlisted temperature: a = 6.931 Å and c = 6.061 Å (Ni et al., American Mineralogist 80, 21, 1995; COD 9001655). The relaxed volume is 0.6% smaller. In the measured cell, the relaxed fractional coordinates put every atom within 0.02 Å of its measured place."], "notes_on_the_results": {"notes": ["Relaxed TbPO₄: space group I4_1/amd, 12 atoms in the primitive cell, 12.06 Å³ per atom, 5.83 g/cm³", "Neighbours: Tb has 8 O (4 at 2.31 and 4 at 2.39 Å) [distorted TbO₈ triangular dodecahedron]. P has 4 O at 1.55 Å. O has 1 P at 1.55 Å and 2 Tb at 2.31 and 2.39 Å. The shortest Tb–Tb distance is 3.78 Å.", "Formation energy: −3.144 eV per atom, from hcp Tb (space group P6_3/mmc), black P (space group Cmce; measured enthalpies start from red P or else from white P, which lies higher) and O₂ molecules.", "Magnetism: no moments survive from a start with parallel spins. Tb's 4f moment is left out, since its 4f electrons are held in the core.", "Band gap (vdW-DF-cx): 6.07 eV, direct, at Γ."]}, "run_times": {"this_calculation": ["VASP, vdW-DF-cx single point, 2 runs (12 atoms): 35 s (32 k-points, spin-polarised, light settings) and 35 s (144 k-points) on 16 vCPUs (AMD EPYC).", "The learned potential PET-OMat, finite-difference Hessian to precondition DFT's relaxation (12 atoms): 10 s on 4 vCPUs (Intel Xeon).", "VASP, vdW-DF-cx relaxation (12 atoms, 32 k-points, 3 steps): 43 s on 16 vCPUs (AMD EPYC).", "VASP, vdW-DF-cx single point with band energies (12 atoms, 4×4×4 k-mesh, bands at 95 k-points): 62 s on 16 vCPUs (AMD EPYC).", "Together these used 47 vCPU-minutes."]}}